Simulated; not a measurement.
{"formula": "Ti6Ga2N", "space_group": "P4/mmm", "property": "phonon-limited electrical resistivity", "method": {"name": "An attempt at harmonic phonons and their coupling to each spin's electrons by linear response in PBEsol, without spin–orbit coupling", "program": "dft", "known_error": "It leaves out magnons and disorder of the spins, and in our tests it gave 0.24 to 0.79 times the measured resistivities of seven magnets that are ordered at 300 K, and Fe's current a polarisation of 21%, against 77% measured in a film (arXiv:2412.20531)."}, "notes": ["It's in PBEsol since we don't run r²SCAN's linear response on magnets.", "The remaining notes are on the crystal's structure and ground state.", "r²SCAN can give a metal moments that are too large, or that the real one lacks, and can choose the wrong order."], "values": {"resistivity_300K_microohm_cm": null}, "structure": {"cell": {"a": 4.098, "c": 7.951}, "sites": [["Ti", "2e", 0, 0.5, 0.5], ["Ti", "2f", 0, 0.5, 0], ["Ti", "2g", 0, 0, 0.2622], ["Ga", "2h", 0.5, 0.5, 0.253], ["N", "1a", 0, 0, 0]], "relaxed_in": "r²SCAN", "starting_structure": "a calculated one, made by putting other elements into a structure from the Materials Project or the Crystallography Open Database and relaxing it with the learned potential PET-OMat"}, "ground_state": {"method": "r²SCAN", "program": "dft", "energy_above_hull_meV_per_atom": 54, "magnetic_order": "antiferromagnetic"}, "notes_on_the_results": {"notes": ["No value is given. PBEsol loses its moments, so the response would be of another state than the ground state's. Either state may be the real one."]}, "run_times": {"this_property": ["PBEsol single point, 2 runs (18 atoms): 15 s (324 k-points) and 20 s (32 k-points, spin-polarised) on 4 vCPUs (AMD EPYC).", "PBEsol single point (18 atoms, 324 k-points, spin-polarised): 17 s on 16 vCPUs (AMD EPYC).", "PBEsol relaxation (18 atoms, 243 k-points, spin-polarised, 5 steps): 18 s on 16 vCPUs (AMD EPYC).", "Together these used 12 vCPU-minutes."]}}